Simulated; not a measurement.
{"formula": "Rb2Pu2O5", "space_group": "P4/mmm", "property": "band gap", "method": {"name": "HSE06, without phonons or spin–orbit coupling", "program": "dft", "known_error": "We have no test on such magnets, and in our tests on four magnetic dioxides of actinides HSE06 missed the measured gap by 0.3 eV on average."}, "notes": ["Whether the gap is direct is judged in the zone of the magnetic cell, which is twice as large as the crystal's primitive cell and folds its bands.", "HSE06 with spin–orbit coupling isn't set up here for magnets.", "Spin–orbit coupling, which is left out, splits a partly filled f shell, and may change this gap markedly.", "The remaining notes are on the crystal's structure and ground state.", "A partly filled 5f shell has several states in r²SCAN, and a calculation can end in one that is up to 0.1 eV per atom above the lowest, with another gap and another ranking of the magnetic orders.", "r²SCAN puts the filled 5f levels of plutonium too high and the empty ones too low, so the real gap may be much wider than r²SCAN's, as it was by 1.5 to 2 eV in our tests of three dioxides.", "The ground state's two gaps alone don't show whether spin–orbit coupling has inverted the bands.", "r²SCAN can choose the wrong magnetic order, or give one to a crystal that really has none."], "caution": "The crystal's structure or ground state is in some doubt; see the notes after the results.", "values": {"band_gap_eV": 2.3, "gap_type": "indirect", "least_direct_gap_eV": 2.62, "band_gap_with_spin_orbit_eV": null}, "structure": {"cell": {"a": 4.316, "c": 9.051}, "sites": [["Rb", "1a", 0, 0, 0], ["Rb", "1b", 0, 0, 0.5], ["Pu", "2h", 0.5, 0.5, 0.2368], ["O", "1c", 0.5, 0.5, 0], ["O", "4i", 0, 0.5, 0.2709]], "relaxed_in": "r²SCAN", "starting_structure": "a calculated one from the Materials Project"}, "ground_state": {"method": "r²SCAN", "program": "dft", "energy_above_hull_meV_per_atom": 127, "band_gap_eV": 0.27, "band_gap_with_spin_orbit_eV": 0.08, "magnetic_order": "antiferromagnetic"}, "notes_on_the_results": {"notes": ["The remaining notes are on the crystal's structure and ground state.", "The ground state's moments on plutonium are the spins alone, without the orbital moments that spin–orbit coupling brings. The real moments on plutonium, and their order, may be quite different, or they may vanish.", "A distortion to a lower symmetry shifts atoms by up to 0.06 Å, which is averaged out in the structure that is given."]}, "run_times": {"this_property": ["HSE06 single point with band energies, 2 runs (18 atoms, 30 k-points, bands at 8 k-points, spin-polarised): 6.5 to 8.2 min each on 16 vCPUs (Intel Xeon).", "PBEsol+U single point, 2 runs (18 atoms, 12 k-points, spin-polarised): 26 s to 3.1 min each on 4 vCPUs (Intel Xeon).", "PBEsol+U search for the lowest filling of the orbitals (18 atoms, 12 k-points, spin-polarised, light settings): 12 min on 4 vCPUs (Intel Xeon).", "Together these used 4.9 vCPU-hours."]}}